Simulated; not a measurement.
{"formula": "ZnIn2S4", "space_group": "P6_3mc", "property": "spontaneous polarisation and its reversal", "method": {"name": "r²SCAN+rVV10, by the Berry phase along a path from a relaxed non-polar structure, at 0 K", "program": "The DFT code, with our own scripts for that structure, the path, the branch and the barrier", "known_error": "In our tests on 22 ferroelectric phases, the polarisation at 0 K was typically 28% from the one measured at finite temperature and usually too high, by half or more in all five with barriers under 5 meV per atom. At worst it was 6.6 times the measured one in SrBi₂Ta₂O₉ and 3.5 times in Sn₂P₂S₆, or 1.9 and 2.3 times other published values, which we took up only after seeing those misses. No measurement tests the barrier or the field."}, "notes": ["The polarisation is the change from the reference, a non-polar structure halfway to the reversed crystal, on the one branch that the Berry phase follows over 7 points of a path from there to the crystal, which are interpolated and not relaxed. It is the charge that this route carries, and one that moves other atoms, or turns whole molecules, can give another size or the opposite sign.", "The reference was relaxed with its symmetry held, and is given with its own axes, origin and order of sites.", "The reference is the top of the path. Another route could be easier.", "Of three far references that were found, DFT was given only the two that a learned potential, PET-OMat, chose after relaxing each itself. No value here is the potential's.", "References were sought only in the crystal's primitive cell. An antipolar order that needs a larger cell wasn't tried, and could lie far lower, even below the crystal.", "Beside a near reference, a far one is taken for the top of the polar well only where a firm path with a low barrier leads to it.", "The remaining notes are on the crystal's structure and ground state.", "A real form can lie above another if it is made at high pressure or temperature. DFT can also misrank two forms, as r²SCAN puts rutile above anatase, and hcp Co above bcc."], "caution": "Some of these results are doubtful; see the notes after them.", "values": {"spontaneous_polarisation_μC_per_cm2": 21.1, "switching_barrier_upper_bound_meV_per_atom": 25.8, "polar_well_depth_upper_bound_meV_per_atom": 25.8, "ideal_switching_field_upper_bound_MV_per_cm": 29.8, "its_components_along_the_axes_μC_per_cm2": {"c": 21.1}, "quanta_between_branches_μC_per_cm2": {"c": 123}, "shifts_along_the_polarisation_Å": {"Zn": 0.52, "In1": 0.01, "In2": 0.41, "S1": -0.04, "S2": 0.27, "S3": -0.24, "S4": 0.01}, "reference_band_gap_eV": 0.17, "reference_energy_above_the_crystal_meV_per_atom": 25.8, "reference_structure": {"space_group": "P6_3/mmc", "cell": {"a": 3.838, "c": 24.276}, "sites": [["Zn", "2c", "1/3", "2/3", 0.25], ["In", "4f", "1/3", "2/3", 0.573], ["S", "2a", 0, 0, 0], ["S", "2d", "1/3", "2/3", 0.75], ["S", "4f", "1/3", "2/3", 0.1222]]}}, "structure": {"cell": {"a": 3.875, "c": 24.458}, "sites": [["Zn", "2a", 0, 0, 0], ["In", "2b", "1/3", "2/3", 0.1562], ["In", "2b", "1/3", "2/3", 0.8187], ["S", "2a", 0, 0, 0.1051], ["S", "2a", 0, 0, 0.3619], ["S", "2b", "1/3", "2/3", 0.7189], ["S", "2b", "1/3", "2/3", 0.9791]], "relaxed_in": "r²SCAN+rVV10", "starting_structure": "a measured one from the Crystallography Open Database"}, "ground_state": {"method": "r²SCAN+rVV10", "program": "dft", "energy_above_hull_meV_per_atom": 79, "magnetic_order": "none"}, "notes_on_the_results": {"notes": ["The shifts of the crystal's sites run from the reference to the crystal, and are measured from the mean of the S atoms. The largest shift in any direction is 1.16 Å, of In.", "The ideal field comes from the path's steepest slope of the energy against the polarisation, with the whole crystal turning over at once. That is 3.4 times the path's mean slope, against 1.5 in a simple double well. Much of it may therefore arise because the points between the ends aren't relaxed. Real crystals switch at far lower fields, by moving the walls between domains, if they don't break down first.", "The path has a gap at every point that was calculated.", "The search went on to far references, which take a large shear, or a shift of over 1.2 Å for some atom or 0.56 Å as a root mean square. Their paths' values are printed only for comparison, since a real crystal may well not switch by so long a route.", "A far one, in space group C2/c, lies 233 meV per atom above the crystal. Its unrelaxed path's barrier is 291 meV per atom, and it carries 21.1 μC/cm².", "A far one, in space group C2/c, lies 2.6 meV per atom above the crystal. It gives no polarisation, since on the way to it the gap closes, or falls under 0.15 eV, in r²SCAN+rVV10 (whose gaps are usually too narrow).", "The remaining notes are on the crystal's structure and ground state.", "The crystal's relaxation moved far from the starting structure.", "The crystal lies 79 meV per atom above another structure of this formula, one from the Materials Project in space group Fd-3m.", "At its size, the gap in r²SCAN+rVV10 is typically 20 to 40% too narrow, by our tests, and can be under half the real one."]}, "run_times": {"this_property": ["r²SCAN+rVV10 relaxation, 9 runs (14 atoms): from 9 s (64 k-points, 5 steps) to 37 s (64 k-points, 15 steps) on 16 vCPUs (Intel Xeon), summing to 2.7 min.", "r²SCAN+rVV10 single point with band energies, 8 runs (14 atoms): from 4 s (75 k-points, bands at 6 k-points) to 19 s (75 k-points, bands at 115 k-points) on 16 vCPUs (Intel Xeon), summing to 96 s.", "r²SCAN+rVV10 single point with band energies (14 atoms, 36 k-points, bands at 17 k-points): 22 s on 4 vCPUs (Intel Xeon).", "r²SCAN+rVV10 single point with Berry-phase polarisation, 21 runs (14 atoms): from 14 s to 49 s (both of those: 256 k-points) on 16 vCPUs (Intel Xeon), summing to 7.4 min.", "r²SCAN+rVV10 single point with Berry-phase polarisation, 2 runs (14 atoms): 30 s (200 k-points) and 34 s (256 k-points) on 4 vCPUs (Intel Xeon).", "The learned potential PET-OMat, screening of polarisation-switching paths (14 atoms, 3 paths): 17 s on 4 vCPUs (Intel Xeon).", "r²SCAN+rVV10 single point with Berry-phase polarisation, stopped by an error, 2 runs (14 atoms, 200 k-points): 40 to 46 s each on 16 vCPUs (Intel Xeon).", "Together these used 3.6 vCPU-hours."]}}